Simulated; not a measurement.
{"formula": "In3GaAs4", "space_group": "P-43m", "property": "surface energy and band edges", "of": {"face": "(2 1 0)", "terminations": ["half a plane of As, with 2 In at 0.58 Å beneath it as cut", "half a plane of As, with As at 0.11 Å and InGa at 0.75 Å beneath it as cut"]}, "method": {"name": "r²SCAN+rVV10 on a slab, with HSE06 for the band edges that are marked so", "program": "dft", "known_error": "We haven't tested such a face's values against measurement."}, "notes": ["The cut leaves half of one plane on each side, and a face that ends in a whole plane can have very different values.", "The cut breaks 8.1 In–As (2.62 Å) and 1.9 Ga–As (2.48 Å) bonds per nm², for the two new faces together.", "The slab's two sides differ, so its energy and stress are their means, and any pair of numbers is in the order of the terminations.", "The slab is bare and stoichiometric. A learned potential (PET-OMat) chose its cut and starting positions, from which r²SCAN+rVV10 relaxed it, with its middle held. A reconstruction may have been missed."], "caution": "Some of these results are doubtful; see the notes after them.", "values": {"mean_surface_energy_J_per_m2": 0.96, "ionisation_energy_eV": null, "electron_affinity_eV": null, "mean_tensile_surface_stress_averaged_over_directions_N_per_m": 1.3, "outer_atoms_move_out_from_slab_middle_A": [{"As": -0.14}, {"As": -0.08}]}, "structure": {"cell": {"a": 5.973}, "sites": [["In", "3c", 0, 0.5, 0.5], ["Ga", "1a", 0, 0, 0], ["As", "4e", 0.2395, 0.2395, 0.2395]], "relaxed_in": "r²SCAN+rVV10", "starting_structure": "an ordered model of a disordered alloy, made by putting other elements into a structure from the Materials Project or the Crystallography Open Database and relaxing it with the learned potential PET-OMat", "slab": {"atoms": 96, "thickness_A": 16.0, "surface_cell": {"a": 11.95, "b": 13.36, "gamma": 90.0}}}, "ground_state": {"method": "r²SCAN+rVV10", "program": "dft", "energy_above_hull_meV_per_atom": 15, "magnetic_order": "none"}, "notes_on_the_results": {"notes": ["Once relaxed, the slab seems to have an electric field inside, which tilts its levels from one face to the other. So its levels are unreliable, and aren't given as values.", "Relaxing forms new As–As bonds of 2.54 Å.", "It moves In atoms by up to 1.3 Å, so the values are of a face that has rearranged, and may no longer end as it was cut.", "Another cut of this face gives 0.91 J/m², as the mean of its two sides.", "Another cut of this face gives 1.01 J/m².", "The remaining notes are on the crystal's structure and ground state.", "In r²SCAN+rVV10, a gap as narrow as this crystal's is often half the real one, or less."]}, "run_times": {"this_property": ["The learned potential PET-OMat, first guess at the structure, which DFT may not use (8 atoms): 10 s on 4 vCPUs (AMD EPYC).", "The learned potential PET-OMat, screening and relaxations of candidate slabs, 4 runs (at most 128 atoms): from 49 s (1 face) to 4.0 min (9 faces) on 16 vCPUs, summing to 7.5 min.", "r²SCAN+rVV10 single point, 20 runs: from 13 s (24 atoms, 25 k-points, cell with vacuum) to 8.3 min (96 atoms, 25 k-points, cell with vacuum) on 16 vCPUs (AMD EPYC), summing to 37 min.", "r²SCAN+rVV10 single point, 10 runs: from 7 s (8 atoms, 150 k-points) to 2.9 min (32 atoms, 15 k-points, cell with vacuum) on 4 vCPUs, summing to 10 min.", "r²SCAN+rVV10 relaxation in a fixed cell (24 atoms, 12 k-points, cell with vacuum, 4 steps): 1.8 min on 4 vCPUs (Intel Xeon 6975P-C).", "r²SCAN+rVV10 relaxation in a fixed cell, 9 runs (cell with vacuum): from 18 s (24 atoms, 16 k-points, 4 steps) to 6.7 min (96 atoms, 12 k-points, 6 steps) on 16 vCPUs, summing to 22 min.", "r²SCAN+rVV10 relaxation in a fixed cell (32 atoms, 8 k-points, cell with vacuum, 6 steps): 5 s on one H100 GPU.", "r²SCAN+rVV10 single point with band energies, 5 runs (cell with vacuum): from 32 s (32 atoms, 25 k-points, bands at 20 k-points) to 10 min (96 atoms, 25 k-points, bands at 14 k-points) on 16 vCPUs (AMD EPYC), summing to 21 min.", "r²SCAN+rVV10 single point with band energies (8 atoms, 5×5×5 k-mesh, bands at 1 k-point): 7 s on 4 vCPUs (AMD EPYC).", "HSE06 single point with band energies, 2 runs (8 atoms, 5×5×5 k-mesh): 21 s (bands at 1 k-point) and 75 s (bands at 3 k-points) on 16 vCPUs.", "HSE06 single point, 3 runs (cell with vacuum): from 4.9 min (24 atoms, 9 k-points) to 18 min (32 atoms, 6 k-points) on 16 vCPUs (AMD EPYC), summing to 32 min.", "HSE06 single point, 2 runs (64 atoms, 4 k-points, cell with vacuum): 2.1 to 2.7 h each on 32 vCPUs (Intel Xeon).", "Together these used 188 vCPU-hours and 5 s of an H100.", "These runs were for 6 cuts of its faces together."]}}